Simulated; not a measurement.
{"formula": "Ir2S3", "space_group": "Pbcn", "property": "a calculation that gave no result", "of": {"calculation": "a search for hops corrected by DFT", "settings": {"ion": "S", "by": "interstitial", "charge": 0, "directions": 1}}, "method": {"name": "a search for hops corrected by DFT, for the crystal as relaxed in r²SCAN", "program": "UPET 0.3.1, and the DFT code"}, "structure": {"cell": {"a": 8.502, "b": 6.027, "c": 6.167}, "sites": [["Ir", "8d", 0.1078, 0.2493, 0.0297], ["S", "4c", 0, 0.5452, 0.25], ["S", "8d", 0.1502, 0.1093, 0.391]], "relaxed_in": "r²SCAN", "starting_structure": "a calculated one from the Materials Project"}, "ground_state": {"method": "r²SCAN", "program": "dft", "energy_above_hull_meV_per_atom": 0, "magnetic_order": "none"}, "notes_on_the_results": {"notes": ["No barrier is given for interstitial S in a neutral cell, since DFT moves the atoms at the two ends of one hop by over a third of its length in all, so one end may have slid into the other. The search ran in the learned potential PET-MAD, in a supercell of 80 atoms that repeats every 12.1 Å, with the crystal's lattice held. The supercell is neutral, but its interstitial may pass charge to the crystal's bands, and a real one may be charged. As the potential relaxes it in this supercell, without DFT, the interstitial can rest in several forms. Form A is a pair of S atoms 1.96 Å apart that share one S2 site. Form B, which is 0.08 eV higher, is at (0.18, 0.01, 0.72), with 1 Ir at 2.20 Å and 1 S at 1.97 Å. Form C, which is 0.17 eV higher, is at (0.36, 0.03, 0.18), with 1 Ir at 2.15 Å and 1 S at 1.98 Å. Form D, which is 0.18 eV higher, is at (0.32, 0.29, 0.07), with 1 Ir at 2.11 Å and 1 S at 1.94 Å. In r²SCAN, form B is the lowest, and form A is 0.19 eV higher and form D is 0.38 eV higher. Energies are counted from the interstitial's lowest form, and the potential's values, in the same supercell, are in brackets. Those values, all of the potential's other figures below and the lengths of the hops come from structures that the potential relaxed and DFT didn't. The potential's figures are counted from its own lowest form, which it puts 0.08 eV below the one that is lowest in r²SCAN. The interstitial's hops calculated in r²SCAN are one from form B to form A, of 0.96 Å along ⟨012⟩, with its saddle at 0.40 eV (0.10); one from form A to form D, of 1.04 Å, at 0.57 eV (0.38); one from form B to form D, of 1.56 Å, at 0.77 eV (0.25); one from form B to form C, of 1.54 Å, at 0.85 eV (0.43); one from form C to form D, in which 2 atoms move together, by 2.25 and 1.30 Å, at 0.86 eV (0.44). The potential's own energies, on structures that it relaxed and DFT didn't, give 0.38 eV in this supercell. Taken as they stand, DFT's give a path along c at 0.77 eV. That figure fails a check, so it may be far off, and doesn't count as a value. For such a defect a potential can be much farther from DFT than for a simple ion in a salt. In the supercell the potential has 0.38 eV for the saddle that limits its own easiest path, and on the same structures, with no atom moved, a second potential, PET-OMat, has 0.49 eV.", "The remaining notes are on the crystal's structure and ground state.", "At its size, the gap in r²SCAN is typically 20 to 40% too narrow, by our tests, and can be under half the real one."]}, "run_times": {"this_calculation": ["The learned potential PET-MAD, relaxations and nudged elastic bands for an interstitial's hops, then single points of the smaller cell in PET-OMat (81 atoms, at least 9 paths, minima and saddles relaxed again with 321 atoms): 21 min on 16 vCPUs (AMD EPYC).", "The learned potential PET-MAD, finite-difference Hessian to precondition DFT's steps, 8 runs (81 atoms): 73 to 87 s each on 4 vCPUs (AMD EPYC), summing to 11 min.", "r²SCAN single point, 38 runs (81 atoms, 1 k-point, spin-polarised): 17 to 28 s each on 16 vCPUs, summing to 13 min.", "Together these used 9.9 vCPU-hours."]}}